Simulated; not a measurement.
{"formula": "V2OF5", "space_group": "P1", "property": "effective masses", "method": {"name": "r²SCAN+U without spin–orbit coupling or phonons, as the bare bands' conductivity masses, averaged over each edge's carriers at 300 K", "program": "The DFT code and BoltzTraP2 26.3.1"}, "notes": ["A carrier's mass is the harmonic mean over directions.", "The distance to the next band is the least at one k-point, among the states within 0.1 eV of the edge.", "A density-of-states mass is that of one band with both spins which would hold as many carriers.", "The moments are held in their order, which a real crystal may have lost at 300 K. Another order, even of nearly the same energy, can halve or double a heavy mass.", "Values are capped at 50 mₑ. A heavier mass is only rough, and the interpolation's noise can make it far too light.", "These masses can depend strongly on the U, and with the same U two codes differed by a quarter in one of our tests. Real carriers in such a crystal may hop as small polarons, which are left out.", "Coordinates of k are in the reciprocal axes of the conventional cell.", "The remaining notes are on the crystal's structure and ground state.", "In our tests on five chlorides and bromides, the gap in r²SCAN with a U was up to 1.5 eV too narrow. We have tested no fluoride, whose gap may be several eV too narrow.", "r²SCAN+U can choose the wrong magnetic order, or give one to a crystal that really has none."], "caution": "Some of these results are doubtful; see the notes after them.", "structure": {"cell": {"a": 5.117, "b": 5.135, "c": 13.264, "alpha": 89.82, "beta": 89.9, "gamma": 60.2}, "sites": [["V", "1a", 0, 0, 0], ["V", "1a", 0.0131, 0.9684, 0.4954], ["V", "1a", 0.3386, 0.2914, 0.67], ["V", "1a", 0.3758, 0.3226, 0.1588], ["V", "1a", 0.6631, 0.6644, 0.8282], ["V", "1a", 0.7138, 0.6459, 0.3363], ["O", "1a", 0.4115, 0.0086, 0.745], ["O", "1a", 0.657, 0.253, 0.083], ["O", "1a", 0.9263, 0.7137, 0.4115], ["F", "1a", 0.0006, 0.5992, 0.7454], ["F", "1a", 0.0149, 0.3881, 0.2422], ["F", "1a", 0.0684, 0.6659, 0.084], ["F", "1a", 0.0655, 0.2629, 0.5795], ["F", "1a", 0.2688, 0.0606, 0.0817], ["F", "1a", 0.2685, 0.6507, 0.5839], ["F", "1a", 0.351, 0.7112, 0.9157], ["F", "1a", 0.3465, 0.9031, 0.4143], ["F", "1a", 0.4169, 0.5836, 0.2513], ["F", "1a", 0.6033, 0.9862, 0.2479], ["F", "1a", 0.606, 0.3974, 0.7437], ["F", "1a", 0.6642, 0.0592, 0.576], ["F", "1a", 0.7445, 0.9173, 0.9143], ["F", "1a", 0.7544, 0.2984, 0.4084], ["F", "1a", 0.9507, 0.3108, 0.9108]], "relaxed_in": "r²SCAN+U (U = 1 eV on V)", "starting_structure": "a calculated one from the Materials Project"}, "values": {"electron_mass_mₑ": 30, "electron_masses_by_direction_mₑ": {"at 2° from [110]": 17, "at 2° from [1−10]": 25, "along c": "over 50"}, "electron_density_of_states_mass_mₑ": 7.0, "effective_density_of_conduction_states_at_300_K_per_cm3": 4.7e+20, "conduction_bottom_at": "zone-boundary point k = (0.5, 0.5, 0.5)", "distance_to_the_next_conduction_band_of_its_spin_eV": 0.13, "distance_to_the_conduction_bottom_of_the_other_spin_eV": 0.26, "hole_mass_mₑ": 14, "hole_masses_by_direction_mₑ": {"at 15° from b": 7.0, "at 15° from the normal to the bc plane": 15, "along c": "over 50"}, "hole_density_of_states_mass_mₑ": 15, "effective_density_of_valence_states_at_300_K_per_cm3": 1.5e+21, "valence_top_at": "zone-boundary point k = (0, 0.5, 0)", "distance_to_the_next_valence_band_of_its_spin_eV": 0.02, "distance_to_the_valence_top_of_the_other_spin_eV": 0.01}, "ground_state": {"method": "r²SCAN+U", "program": "dft", "energy_above_hull_meV_per_atom": 0, "magnetic_order": "ferrimagnetic"}, "notes_on_the_results": {"notes": ["Electrons, whose edge lies at the zone-boundary point k = (0.5, 0.5, 0.5): 17.0 mₑ at 2° from [110], 25.0 at 2° from [1−10] and 5100 along c, with a harmonic mean of 30.3. Their density-of-states mass, that of one band with both spins which would hold as many carriers as all their valleys do, is 7.04 mₑ. At the edge's own wavevector, the next band of its spin lies 0.20 eV higher. Among the states within 0.1 eV of the edge, that vertical distance falls to about 0.13 eV. The other spin's edge lies about 0.26 eV higher.", "Holes, whose edge lies at the zone-boundary point k = (0, 0.5, 0): 7.00 mₑ at 15° from b, 14.6 at 15° from the normal to the bc plane and 6600 along c, with a harmonic mean of 14.2. Their density-of-states mass, that of one band with both spins which would hold as many carriers as all their valleys do, is 15.2 mₑ. At the edge's own wavevector, the next band of its spin lies 0.30 eV lower. Among the states within 0.1 eV of the edge, that vertical distance falls to about 0.02 eV. The other spin's edge lies about 0.01 eV lower.", "HSE06 puts the valence top at zone-boundary point k = (0.5, 0, 0.5), so the holes' masses may differ from these.", "The gap of these bands, 1.37 eV, is well under HSE06's, 2.90, but HSE06 can overstate the gaps of such compounds, so either may be the nearer."], "on_the_method": {"known_error": "We have no test on magnets or on bands as narrow as its electrons' and holes', whose masses depend strongly on the functional and the U, and whose real carriers often hop as small polarons."}}, "run_times": {"this_property": ["r²SCAN+U single point with band energies, 4 runs (24 atoms, 160 k-points, spin-polarised): from 77 s (bands at 98 k-points) to 2.7 min (bands at 320 k-points) on 16 vCPUs (AMD EPYC), summing to 8.8 min.", "BoltzTraP2, band interpolation and Boltzmann transport (24 atoms, 12 bands, 360 irreducible k-points): 6 s on 4 vCPUs (AMD EPYC).", "Together these used 2.4 vCPU-hours."]}}